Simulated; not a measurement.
{"formula": "Tl3ZnCl5", "space_group": "I4/mcm", "property": "spin–orbit splittings at the band edges", "method": {"name": "r²SCAN with spin–orbit coupling", "program": "dft", "known_error": "In our tests on 11 semiconductors with no atom heavier than tellurium, r²SCAN's split-off energies were typically 5% under the measured ones (in Carrier and Wei, arXiv:cond-mat/0403409), while its gaps are usually too narrow, and its spin splittings have had only one test against measurement (Sakano et al., arXiv:1205.3005)."}, "notes": ["The bands, and so the gap, were made self-consistent with spin–orbit coupling, with no atom moved.", "The crystal has an inversion, which with time reversal keeps every level twofold, so no band's spins are split.", "Coordinates of k are in the reciprocal axes of the conventional cell.", "The remaining notes are on the crystal's structure and ground state.", "Without spin–orbit coupling, the gap in r²SCAN+rVV10 of a halide of Tl or Pb is typically about 10% too narrow.", "With spin–orbit coupling a gap in r²SCAN+rVV10 is usually too narrow, so it needn't be nearer the real one than the gap without."], "structure": {"cell": {"a": 8.251, "c": 14.375}, "sites": [["Tl", "4a", 0, 0, 0.25], ["Tl", "8h", 0.1561, 0.6561, 0], ["Zn", "4b", 0, 0.5, 0.25], ["Cl", "4c", 0, 0, 0], ["Cl", "16l", 0.1542, 0.6542, 0.3451]], "relaxed_in": "r²SCAN+rVV10", "starting_structure": "a calculated one from the Alexandria database"}, "values": {"r²SCAN_gap_without_the_coupling_eV": 3.59, "r²SCAN_gap_with_the_coupling_eV": 3.32, "valence_top_at": "zone-boundary point k = (0, 0, 1)", "conduction_bottom_at": "zone-boundary point k = (0, 0, 1)", "valence_spin_splitting_meV": 0, "valence_spin_splitting_coefficient_α_eV_Å": 0, "conduction_spin_splitting_meV": 0, "conduction_spin_splitting_coefficient_α_eV_Å": 0}, "ground_state": {"method": "r²SCAN+rVV10", "program": "dft", "energy_above_hull_meV_per_atom": 0, "magnetic_order": "none"}, "notes_on_the_results": {"notes": ["Without the coupling, neither edge is a threefold level that lies clear of the other bands, so no split-off energy is given."]}, "run_times": {"this_property": ["r²SCAN single point, 2 runs (18 atoms): 8 s (3×3×3 k-mesh) and 14 s (75 k-points) on 4 vCPUs (Intel Xeon).", "r²SCAN single point with band energies (18 atoms, 3×3×3 k-mesh, bands at 38 k-points): 14 s on 16 vCPUs (Intel Xeon).", "r²SCAN single point with band energies, 2 runs (18 atoms, 3×3×3 k-mesh): 9 s (bands at 6 k-points) and 15 s (bands at 11 k-points) on 4 vCPUs (Intel Xeon).", "r²SCAN+SOC single point with band energies (18 atoms, 3×3×3 k-mesh, with a search for the band edges over many further k-points): 8 s on 16 vCPUs (AMD EPYC).", "Together these used 8.9 vCPU-minutes."]}}